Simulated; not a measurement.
{"formula": "HgZnCoF6", "space_group": "P-31c", "property": "orbital make-up of the electronic states", "method": {"name": "r²SCAN+U (U = 2.3 eV on Co), with Löwdin's projections of the states", "program": "our DFT code", "known_error": "In our tests on eleven compounds of Cr to Ni, VASP's U, which acts on other orbitals than our DFT code's, gave the d states 1 to 9 points more of the valence edge, in one made the lowest empty state another band's, and moved the d states' centre up by up to 0.4 eV and the anion's p down by up to 0.6 in the five where those were compared, while another choice of orbitals often changes a share by 10 to 60% of itself."}, "notes": ["Our DFT code projects the states on free atoms' orbitals, made orthogonal by Löwdin's method, and our own script averages over energy, so counts and shares are approximate.", "A shell's centre is the mean energy of the middle 80% of its filled states, over all its element's atoms, and its marks are the means around their 10% and 90% points. Its count includes its share of the bonds, so a formally empty shell has one too.", "What a shell has below the lowest energy that is counted, as in the 2s bands of N, O and F, is left out, so its count can be short.", "In our tests against measurement (in arXiv:1505.05245 and arXiv:2007.11150), r²SCAN put the d states of Zn and Cd 1.6 to 3.2 eV too high.", "Energies are from the valence-band top, and states are counted down to −12 eV, or −17 for Hg 5d and Zn 3d. A shell may have gaps between its marks, so its centre is a mean and needn't be a level. Weight in a distant band can pull a mark far out, and the centre too.", "The U lowers the filled states of the shell that it acts on and raises the empty ones, so these figures depend on its size.", "The shares of the highest filled and the lowest empty state are means over any states that are degenerate with them. Those within 0.3 eV can differ, since a flatter band nearby can outweigh that state.", "These states are calculated without spin–orbit coupling, which would split Hg 5d.", "The remaining notes are on the crystal's structure and ground state.", "In our tests on five chlorides and bromides, the gap in r²SCAN with a U was up to 1.5 eV too narrow. We have tested no fluoride, whose gap may be several eV too narrow.", "r²SCAN+U can choose the wrong magnetic order, or give one to a crystal that really has none."], "caution": "Some of these results are doubtful; see the notes after them.", "structure": {"cell": {"a": 5.346, "c": 9.62}, "sites": [["Hg", "2b", 0, 0, 0], ["Zn", "2c", "1/3", "2/3", 0.25], ["Co", "2d", "2/3", "1/3", 0.25], ["F", "12i", -0.0017, 0.3549, 0.6383]], "relaxed_in": "r²SCAN+U (U = 2.3 eV on Co)", "starting_structure": "a calculated one from the Alexandria database"}, "values": {"filled_shells": {"Hg 5d": {"electrons_per_atom": 9.9, "centre_eV": -4.74, "lower_mark_eV": -6.3, "upper_mark_eV": -2.3}, "Zn 3d": {"electrons_per_atom": 10.0, "centre_eV": -4.08, "lower_mark_eV": -5.8, "upper_mark_eV": -2.0}, "Co 3d": {"electrons_per_atom": 7.1, "centre_eV": -2.07, "lower_mark_eV": -5.3, "upper_mark_eV": -0.1}, "F 2p": {"electrons_per_atom": 5.7, "centre_eV": -3.91, "lower_mark_eV": -6.0, "upper_mark_eV": -1.9}}, "shares_within_0.3_eV_of_the_valence_band_top_percent": {"Co 3d": 85, "F 2p": 13, "Hg 5d": 1, "the rest": 1}, "shares_within_0.3_eV_of_the_conduction_band_bottom_percent": {"F 2p": 8, "the rest": 92}, "shares_of_the_highest_filled_state_percent": {"Co 3d": 80, "F 2p": 17, "Hg 5d": 2}, "shares_of_the_lowest_empty_state_percent": {"F 2p": 5, "the rest": 95}}, "ground_state": {"method": "r²SCAN+U", "program": "our DFT code", "energy_above_hull_meV_per_atom": 26, "magnetic_order": "antiferromagnetic", "kind_of_order_is_decided_in_this_method": false}, "notes_on_the_results": {"notes": ["The rest of the states lies in shells that aren't named, such as most elements' outer s, or in no orbital, as between the atoms. At the conduction-band bottom it is so large that the named shells are a poor description. Most metals' empty p shells aren't projected on, so their neighbours' counts and shares take in part of that weight.", "The remaining notes are on the crystal's structure and ground state.", "The magnetic order is undecided, since the lowest states are too close to rank with confidence.", "The electrons with a U may settle in several states, and this is the lowest that a search found in this cell."]}, "run_times": {"this_property": ["Our DFT code, r²SCAN+U single point with density of states (36 atoms, 45 k-points, 396-point k-mesh for the density of states, spin-polarised): 6.2 min on 16 vCPUs (Intel Xeon)."]}}